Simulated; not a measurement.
{"material": "P2₁3 CoSi(100) on Fm-3m NbN(100)", "family": "joints between two conductors", "design": {"substrate": "NbN", "film": "CoSi", "fit": 1}, "method": "One abrupt interface between two stoichiometric slabs in vacuum, at 0 K, with the film strained to the substrate. Each crystal was relaxed beforehand in r²SCAN+rVV10 in VASP. The learned potential PET-MAD ranked its faces and endings, and with D3 chose the arrangement, and but for a ferromagnet set the film's thinning and inner displacements and each slab's far face, which DFT holds as they are. r²SCAN+rVV10 in our DFT code (PAW, 480 eV, dipole correction) relaxed up to 6 Å on each side of the interface, and the same atoms of each slab alone, for up to three pairs of endings. The values are those of the pair with the highest work of separation less what its two cuts cost in the potential.", "check_against_measurements": {"summary": "The works were compared with published values for 30 pairs. The 6 pairs of solid elements, whose values rest on estimated surface energies, were 0.27 J/m² off (root mean square), but the 24 of a metal on a carbide, nitride or boride, mostly measured as liquid drops and then raised by 28% (the median by which the solid metals' calculated surface energies exceed their liquids' measured surface tensions), were 1.3 J/m² too high on average, and their differences hardly beat predicting none (1.15 against 1.26 J/m²). The work functions of 41 faces, nearly all of elements, were 0.31 eV off, and 0.11 eV too low on average. Works between other compounds, and the distance, are unchecked. About a fifth of the library was added after this comparison: most of its magnets, ordered alloys and semimetals, every crystal of over 24 atoms, and those with Pr, Nd or a noble gas.", "properties": {"work of separation": {"bar": "missed, with an error in a change of 1.18 J/m², against a bar of 0.45 and 1.44 for predicting no change", "least_change_taken_as_resolved": "1.45 J/m²"}, "contact potential": {"bar": "missed, with an error in a change of 0.41 eV, against a bar of 0.30 and 0.82 for predicting no change", "least_change_taken_as_resolved": "0.45 eV"}}}, "warnings": ["Nothing tests whether the two crystals would react, or whether this interface could be grown. Other faces, endings or oxygen contents can give very different values."], "substrate": {"formula": "NbN", "space_group": "Fm-3m", "lattice_lengths_A": [4.404, 4.404, 4.404], "face": "(100)", "cells_in_the_ending": 1, "outer_planes_before_relaxing": "NbN, NbN at 2.2 Å", "bare_work_function_eV": 3.11}, "film": {"formula": "CoSi", "space_group": "P2_13", "lattice_lengths_A": [4.376, 4.376, 4.376], "face": "(100)", "cells_in_the_ending": 1, "outer_planes_before_relaxing": "CoSi, CoSi at 0.9 Å, CoSi at 2.2 Å", "bare_work_function_eV": 4.61}, "fit": "1 cell of CoSi(100) on 2 of NbN(100), with [001] along [001], in 19.4 Å² and 48 atoms; the film is strained by +0.7% and +0.7% in the plane and −0.3% along its normal", "values": {"work_of_separation_J_per_m2": 2.73, "shortest_distance_across_A": 2.1, "contact_potential_eV": 1.5}, "standard_errors": {}, "definitions": {"work_of_separation_J_per_m2": "The energy to part the interface into two relaxed slabs, with the film still strained.", "shortest_distance_across_A": "The shortest distance between an atom of the substrate and one of the film.", "contact_potential_eV": "The film's work function less the substrate's, on the bare faces that join."}, "search": ["the learned potential PET-MAD, with D3's dispersion, relaxed 32 placings, and has a work of separation of 2.90 J/m² for this one", "NbN ends, before relaxing and in one cell of its face, in NbN, NbN at 2.2 Å", "CoSi ends, before relaxing and in one cell of its face, in CoSi, CoSi at 0.9 Å, CoSi at 2.2 Å"], "other_endings": [], "bonding": "shortest distance across 2.10 Å (Co–N, the film's atom first); contacts within 1.17 times their covalent radii and 0.7 Å of both atoms' shortest: Co–N 5.2 per nm² at 2.10 Å, Co–Nb 20.6 per nm² at 2.48–3.15 Å, Si–Nb 15.5 per nm² at 2.58–2.71 Å", "structure": {"cell_A": [[3.114, 3.114, 0.0], [-3.114, 3.114, 0.0], [0.0, 0.0, 38.4]], "symbols": "Nb N Nb N Nb N Nb N Nb N Nb N Nb N Nb N Nb N Nb N Nb N Nb N Co Si Si Co Co Si Si Co Co Si Si Co Co Si Si Co Co Si Si Co Co Si Si Co", "substrate_atoms": 24, "positions_from_the_learned_potential_A": [[-1.55, 4.67, 7.05], [-3.11, 3.12, 6.77], [0.0, 0.0, 8.97], [1.56, 1.56, 9.16], [-1.56, 4.67, 11.33], [-3.11, 3.11, 11.33], [-3.03, 3.06, 13.59], [1.43, 1.72, 13.47], [-1.48, 4.6, 15.64], [-0.06, 0.08, 15.86], [-0.1, 0.12, 18.21], [-1.54, 4.63, 17.9], [-1.55, 1.56, 7.05], [0.01, 3.12, 6.77], [0.0, 3.12, 8.97], [-1.56, 1.56, 9.16], [-1.56, 1.56, 11.33], [0.0, 3.11, 11.33], [-0.13, 3.25, 13.56], [-1.47, 1.48, 13.42], [-1.61, 1.66, 15.61], [0.1, 3.07, 15.77], [0.0, 3.05, 17.95], [-1.61, 1.67, 17.71], [-1.9, 2.12, 31.56], [0.23, 1.12, 31.63], [-0.38, 3.72, 30.99], [1.8, 2.73, 30.76], [-0.36, 1.85, 29.49], [-2.52, 2.75, 29.5], [1.17, 3.34, 28.69], [-1.04, 4.31, 28.61], [-1.94, 2.1, 27.36], [0.2, 1.2, 27.32], [-0.38, 3.73, 26.51], [1.83, 2.76, 26.46], [-0.37, 1.85, 25.2], [-2.52, 2.76, 25.15], [1.18, 3.34, 24.35], [-1.03, 4.31, 24.3], [-1.94, 2.1, 23.03], [0.21, 1.2, 22.99], [-0.4, 3.73, 22.18], [1.85, 2.75, 22.18], [-0.35, 1.88, 20.87], [-2.52, 2.78, 20.75], [1.2, 3.5, 20.17], [-1.02, 4.34, 19.9]], "relaxed_positions_A": [[-1.55, 4.67, 7.05], [-3.11, 3.12, 6.77], [0.0, 0.0, 8.97], [1.56, 1.56, 9.16], [-1.56, 4.67, 11.33], [-3.11, 3.11, 11.33], [-2.96, 3.11, 13.56], [1.54, 1.74, 13.45], [-1.51, 4.58, 15.6], [-0.04, 0.03, 15.83], [-0.12, 0.11, 18.21], [-1.54, 4.61, 17.86], [-1.55, 1.56, 7.05], [0.01, 3.12, 6.77], [0.0, 3.12, 8.97], [-1.56, 1.56, 9.16], [-1.56, 1.56, 11.33], [0.0, 3.11, 11.33], [-0.17, 3.13, 13.52], [-1.56, 1.39, 13.41], [-1.58, 1.65, 15.57], [0.07, 3.08, 15.75], [-0.01, 3.04, 17.95], [-1.58, 1.64, 17.67], [-1.86, 2.11, 31.59], [0.28, 1.11, 31.65], [-0.34, 3.71, 31.02], [1.85, 2.72, 30.79], [-0.32, 1.84, 29.51], [-2.48, 2.74, 29.52], [1.21, 3.33, 28.71], [-1.0, 4.3, 28.63], [-1.9, 2.09, 27.39], [0.24, 1.19, 27.35], [-0.34, 3.72, 26.54], [1.88, 2.75, 26.49], [-0.33, 1.84, 25.22], [-2.47, 2.75, 25.17], [1.23, 3.34, 24.37], [-0.98, 4.3, 24.32], [-1.89, 2.1, 23.03], [0.26, 1.19, 22.99], [-0.35, 3.71, 22.18], [1.88, 2.73, 22.19], [-0.31, 1.85, 20.83], [-2.47, 2.74, 20.77], [1.23, 3.45, 20.17], [-0.96, 4.31, 19.86]], "largest_force_eV_per_A": 0.069}, "run_times": ["structure search with the learned potential PET-MAD and D3 (48 atoms): 97 s on 16 vCPUs (AMD EPYC).", "r²SCAN+rVV10 relaxation of a slab in our DFT code, 3 runs (24 to 48 atoms): 34 to 358 s each on 16 vCPUs (AMD EPYC, Intel Xeon).", "r²SCAN+rVV10 single point of a slab in our DFT code, 3 runs (24 to 48 atoms): 20 to 57 s each on 16 vCPUs (AMD EPYC)."]}